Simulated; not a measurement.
{"material": "Na on AlGaAs₂(110)", "family": "semiconductors under one contact", "design": {"semiconductor": "AlGaAs2", "face": "(110)", "contact": "Na"}, "name": "Na on AlGaAs₂(110)", "semiconductor": "AlGaAs2", "semiconductor_face": "(110)", "contact": "Na", "contact_structure": "bcc", "contact_space_group": "Im-3m", "spin": "none, so any magnetic order is left out", "terminating_element": null, "segregated_element": null, "method": "Periodic cells of alternating semiconductor and contact, each with two interfaces and its own orientation of the contact, which takes the strain. The learned potential PET-MAD chose each cell's endings and arrangement. Our DFT code then relaxed all but the semiconductor's middle in r²SCAN (PAW, 480 eV). A barrier joins r²SCAN's Fermi level to the bulk's HSE06 band edges through the electrostatic potential in that middle, with spin–orbit coupling in the valence edge. It and the interface energy are means of the cell's two interfaces. The interface energy is against the bulk semiconductor and the strained contact, whose strain energy is the learned potential's, at the chemical potentials given, which are in the middle of any range that is left free, and against the pure element for any added atoms. That with no reservoir has each cell at the potentials that favour it least, of those that the two crystals allow with the difference between the two mixed elements held as given. A relaxation has settled once its forces are under 0.12 eV/Å and the next step promises under 0.03 eV, or once they are under 0.35 eV/Å and two steps have gained under 0.03 eV.", "check_against_measurements": {"summary": "The calculated electron barriers were compared with 84 published values, for cleanly laid metals and a few silicides on 16 semiconductors, and their difference between two semiconductors under one contact was 0.42 eV off (root mean square), or 0.38 eV without two partly finished cases. Diamond, SiC, GaN and ZnO were then set aside, as their barriers had been 0.6 to 1.2 eV off in separate checks of changing the contact, and on the other eleven it was 0.30 eV off, against 0.58 eV for predicting none, with barriers that were 0.16 eV too low on average, and nearly 0.4 eV on ZnS, ZnTe and CdTe. The difference between two contacts on one III–V crystal was worse than predicting none, and so was that between two nitrides or other such compounds on Si or Ge. On Ge, counting a later comparison, six of the seven contacts that were calculated under 0.35 eV measure 0.49 to 0.60. The ordered alloys, InAs, GaSb, AlSb, AlP, BP, BAs, BeTe, CdSe, the polar faces of CdS, compound contacts on any of these but Si and Ge, hole barriers, interface energies and the effect of changing the face are unchecked.", "properties": {"electron barrier": {"bar": "missed, with an error in a change of 0.42 eV, against a bar of 0.40 and 1.50 for predicting no change, once two partly finished cases are counted", "least_change_taken_as_resolved": "0.45 eV"}}, "failed": {"a barrier's change between two contacts on one III–V crystal": "an error in a change of 0.22 eV, against a bar of 0.40 and 0.17 for predicting no change", "a barrier's change between two nitrides or other such compounds on Si or Ge": "an error in a change of 0.36 eV, against a bar of 0.40 and 0.26 for predicting no change"}}, "notes": ["arsenic's chemical potential is against its layers as r²SCAN relaxed them, which lie much further apart than in grey arsenic", "every interface is clean and at 0 K; the search lets the outer 3 to 4 Å of each crystal mix, which for a reactive metal can take up most or all of the contact, as that may be only 11 Å thick", "the search is short and can miss the lowest arrangement, and the barriers have no image lowering or band bending", "the k-mesh is shifted to leave out the zone's centre, so states at a band's very edge aren't sampled; a negative barrier means that the Fermi level lies in the band, and its size is rough", "VASP supplied the band edges' small steps from the k-mesh to the true extrema, and the spin–orbit shift", "the two mixed elements' chemical potentials differ as the energies of formation of AlAs and GaAs do, or as nearly as the contact allows", "AlGaAs₂ is an ordered crystal, which stands for the alloy with equal parts", "a parent compound's calculated gap is 0.2 to 0.4 eV too narrow, so this crystal's is probably narrower than the real alloy's"], "caution": "Some of these results are doubtful; see the notes after them.", "electron_barrier_eV": 0.62, "hole_barrier_eV": 1.12, "hse06_band_gap_eV": 1.74, "interface_energy_J_per_m2": -0.52, "interface_energy_with_no_reservoir_J_per_m2": -0.24, "values_are": "means over the cells", "cells_without_a_result": 0, "barrier_standard_error_eV": 0.09, "barrier_standard_error_is": "from the difference between a cell's two interfaces", "chemical_potentials_against_the_elements_eV": {"Al": -0.79, "Ga": -0.45, "As": -0.45, "Na": 0.0}, "cells": [{"contact_face": "(100)", "contact_strains_percent": [0.8, -5.1], "area_angstrom2": 68.3, "formula": "Al15As38Ga18Na29", "electron_barrier_eV": 0.69, "hole_barrier_eV": 1.05, "interface_energy_J_per_m2": -0.67, "rough_electron_barriers_at_the_semiconductors_upper_and_lower_faces_from_the_field_in_its_middle_eV": [0.61, 0.77], "k_mesh": [6, 2, 1], "largest_force_eV_per_angstrom": 0.099, "relaxation_settled": true, "thickest_mixed_layer_angstrom": 4.5, "contact_atoms": 29, "contact_atoms_over_3.6_angstrom_from_the_semiconductors": 4, "structure_from_the_learned_potential": {"lattice_angstrom": [[0.0, 5.667, 0.0], [-12.044, 0.0, 0.0], [3.661, 2.061, 36.957]], "species": ["Na", "Na", "Na", "Na", "As", "As", "Na", "Na", "Na", "Na", "Na", "As", "As", "As", "Ga", "Ga", "Ga", "Al", "Al", "Al", "As", "As", "As", "Ga", "As", "Ga", "As", "Ga", "As", "Al", "Al", "Al", "As", "As", "As", "Ga", "As", "Ga", "As", "Ga", "As", "Al", "Al", "Al", "As", "As", "As", "Ga", "As", "Ga", "As", "Ga", "As", "Al", "Al", "Al", "As", "As", "As", "Ga", "As", "Ga", "As", "Ga", "As", "As", "As", "As", "Al", "Al", "Al", "Ga", "Ga", "Ga", "As", "As", "As", "Na", "Na", "Na", "Na", "As", "Na", "Na", "As", "Na", "Na", "As", "Na", "Na", "Na", "Na", "Na", "Na", "Na", "Na", "Na", "Na", "Na", "Na"], "cartesian_positions_angstrom": [[-5.234, 1.401, -15.184], [-7.186, 4.135, -14.729], [-1.817, 4.953, -14.626], [-9.195, 0.827, -12.869], [-4.456, 4.328, -13.899], [-11.871, 4.891, -12.616], [-0.193, 2.061, -12.456], [-4.144, 1.516, -12.467], [-2.431, 4.233, -11.469], [-6.024, 4.172, -11.493], [-9.595, 3.81, -11.415], [-10.022, 1.485, -10.069], [-2.032, 1.483, -10.18], [-6.038, 1.561, -10.148], [-11.969, 5.685, -10.173], [-8.02, 0.021, -10.121], [-4.061, 0.448, -9.436], [-10.02, 2.819, -8.031], [-1.933, 2.801, -8.066], [-6.098, 2.83, -8.027], [-12.027, 4.265, -8.109], [-8.039, 4.292, -8.046], [-4.01, 4.188, -8.022], [-8.029, 0.0, -6.022], [-10.037, 1.422, -6.022], [-4.015, 0.0, -6.022], [-6.022, 1.422, -6.022], [0.0, 0.0, -6.022], [-2.007, 1.422, -6.022], [-10.037, 2.833, -4.015], [-6.022, 2.833, -4.015], [-2.007, 2.833, -4.015], [-8.029, 4.245, -4.015], [-4.015, 4.245, -4.015], [0.0, 4.245, -4.015], [-8.029, 0.0, -2.007], [-10.037, 1.422, -2.007], [-4.015, 0.0, -2.007], [-6.022, 1.422, -2.007], [0.0, 0.0, -2.007], [-2.007, 1.422, -2.007], [-10.037, 2.833, 0.0], [-6.022, 2.833, 0.0], [-2.007, 2.833, 0.0], [-8.029, 4.245, 0.0], [-4.015, 4.245, 0.0], [0.0, 4.245, 0.0], [-8.029, 0.0, 2.007], [-10.037, 1.422, 2.007], [-4.015, 0.0, 2.007], [-6.022, 1.422, 2.007], [0.0, 0.0, 2.007], [-2.007, 1.422, 2.007], [-10.037, 2.833, 4.015], [-6.022, 2.833, 4.015], [-2.007, 2.833, 4.015], [-8.029, 4.245, 4.015], [-4.015, 4.245, 4.015], [0.0, 4.245, 4.015], [-8.029, 0.0, 6.022], [-10.037, 1.422, 6.022], [-4.015, 0.0, 6.022], [-6.022, 1.422, 6.022], [0.0, 0.0, 6.022], [-2.007, 1.422, 6.022], [-8.056, 4.293, 8.053], [-4.027, 4.205, 8.032], [-12.031, 4.294, 8.152], [-6.131, 2.819, 8.015], [-10.028, 2.813, 8.019], [-1.941, 2.843, 8.046], [-4.036, 0.53, 9.384], [-8.035, -0.118, 10.252], [0.019, 5.806, 10.218], [-9.984, 1.448, 10.028], [-6.076, 1.522, 10.124], [-2.043, 1.573, 10.191], [-9.996, 3.878, 11.132], [-5.677, 4.216, 10.938], [-2.413, 4.303, 11.463], [-0.35, 2.164, 12.666], [-11.963, 4.996, 12.719], [-4.206, 1.488, 12.469], [-9.421, 0.843, 12.798], [-4.504, 4.282, 13.613], [-7.234, 3.332, 13.36], [-2.007, 5.186, 14.681], [-8.715, 1.675, 15.464], [-11.432, 1.407, 16.461], [-10.029, 4.382, 15.047], [-6.182, 0.463, 14.972], [-3.692, 2.701, 15.825], [-4.112, 0.491, 18.543], [-13.505, 3.65, 18.175], [-8.25, 0.873, 18.279], [-6.923, 3.49, 16.846], [-7.046, 0.56, 21.765], [-5.384, 3.39, 20.183], [-12.513, 0.71, 20.091], [-9.866, 3.766, 19.556]]}, "structure_relaxed_in_r2scan": {"lattice_angstrom": [[0.0, 5.667, 0.0], [-12.044, 0.0, 0.0], [3.61, 2.123, 37.214]], "species": ["Na", "Na", "Na", "Na", "As", "As", "Na", "Na", "Na", "Na", "Na", "As", "As", "As", "Ga", "Ga", "Ga", "Al", "Al", "Al", "As", "As", "As", "Ga", "As", "Ga", "As", "Ga", "As", "Al", "Al", "Al", "As", "As", "As", "Ga", "As", "Ga", "As", "Ga", "As", "Al", "Al", "Al", "As", "As", "As", "Ga", "As", "Ga", "As", "Ga", "As", "Al", "Al", "Al", "As", "As", "As", "Ga", "As", "Ga", "As", "Ga", "As", "As", "As", "As", "Al", "Al", "Al", "Ga", "Ga", "Ga", "As", "As", "As", "Na", "Na", "Na", "Na", "As", "Na", "Na", "As", "Na", "Na", "As", "Na", "Na", "Na", "Na", "Na", "Na", "Na", "Na", "Na", "Na", "Na", "Na"], "cartesian_positions_angstrom": [[-5.166, 1.387, -15.246], [-7.127, 4.13, -14.767], [-1.81, 4.992, -14.622], [-9.219, 0.782, -12.923], [-4.416, 4.311, -13.843], [-11.872, 4.916, -12.596], [-0.202, 2.082, -12.419], [-4.119, 1.511, -12.445], [-2.455, 4.251, -11.471], [-6.015, 4.177, -11.487], [-9.56, 3.778, -11.472], [-10.036, 1.482, -10.072], [-2.025, 1.497, -10.151], [-6.05, 1.561, -10.13], [-11.982, 5.673, -10.168], [-8.025, 0.018, -10.16], [-4.067, 0.451, -9.431], [-10.021, 2.814, -8.046], [-1.946, 2.816, -8.05], [-6.1, 2.836, -8.024], [-12.028, 4.268, -8.092], [-8.048, 4.3, -8.049], [-4.016, 4.189, -8.005], [-8.029, 0.0, -6.022], [-10.037, 1.422, -6.022], [-4.015, 0.0, -6.022], [-6.022, 1.422, -6.022], [0.0, 0.0, -6.022], [-2.007, 1.422, -6.022], [-10.037, 2.833, -4.015], [-6.022, 2.833, -4.015], [-2.007, 2.833, -4.015], [-8.029, 4.245, -4.015], [-4.015, 4.245, -4.015], [0.0, 4.245, -4.015], [-8.029, 0.0, -2.007], [-10.037, 1.422, -2.007], [-4.015, 0.0, -2.007], [-6.022, 1.422, -2.007], [0.0, 0.0, -2.007], [-2.007, 1.422, -2.007], [-10.037, 2.833, 0.0], [-6.022, 2.833, 0.0], [-2.007, 2.833, 0.0], [-8.029, 4.245, 0.0], [-4.015, 4.245, 0.0], [0.0, 4.245, 0.0], [-8.029, 0.0, 2.007], [-10.037, 1.422, 2.007], [-4.015, 0.0, 2.007], [-6.022, 1.422, 2.007], [0.0, 0.0, 2.007], [-2.007, 1.422, 2.007], [-10.037, 2.833, 4.015], [-6.022, 2.833, 4.015], [-2.007, 2.833, 4.015], [-8.029, 4.245, 4.015], [-4.015, 4.245, 4.015], [0.0, 4.245, 4.015], [-8.029, 0.0, 6.022], [-10.037, 1.422, 6.022], [-4.015, 0.0, 6.022], [-6.022, 1.422, 6.022], [0.0, 0.0, 6.022], [-2.007, 1.422, 6.022], [-8.049, 4.3, 8.052], [-4.017, 4.2, 8.021], [-12.024, 4.301, 8.12], [-6.117, 2.825, 8.008], [-10.024, 2.818, 8.023], [-1.93, 2.844, 8.035], [-4.019, 0.523, 9.387], [-8.015, -0.056, 10.237], [0.024, 5.775, 10.208], [-9.995, 1.447, 10.018], [-6.059, 1.531, 10.107], [-2.019, 1.572, 10.164], [-9.924, 3.872, 11.156], [-5.7, 4.235, 10.98], [-2.43, 4.273, 11.446], [-0.374, 2.154, 12.748], [-11.98, 4.987, 12.638], [-4.19, 1.484, 12.488], [-9.432, 0.825, 12.809], [-4.508, 4.275, 13.612], [-7.245, 3.31, 13.397], [-1.954, 5.199, 14.673], [-8.732, 1.696, 15.445], [-11.445, 1.457, 16.5], [-10.129, 4.357, 15.087], [-6.152, 0.469, 15.047], [-3.613, 2.749, 15.837], [-4.102, 0.492, 18.495], [-13.498, 3.689, 18.289], [-8.231, 0.839, 18.214], [-6.875, 3.451, 16.847], [-7.077, 0.524, 22.032], [-5.306, 3.399, 20.303], [-12.57, 0.712, 20.386], [-9.954, 3.755, 19.679]]}}, {"contact_face": "(110)", "contact_strains_percent": [-4.9, -5.1], "area_angstrom2": 68.3, "formula": "Al16As39Ga18Na30", "electron_barrier_eV": 0.41, "hole_barrier_eV": 1.33, "interface_energy_J_per_m2": -0.51, "k_mesh": [4, 4, 1], "largest_force_eV_per_angstrom": 0.075, "relaxation_settled": true, "thickest_mixed_layer_angstrom": 3.1, "contact_atoms": 30, "contact_atoms_over_3.6_angstrom_from_the_semiconductors": 6, "structure_from_the_learned_potential": {"lattice_angstrom": [[4.015, 5.667, 0.0], [-8.029, 5.667, 0.0], [1.086, 0.216, 38.056]], "species": ["As", "As", "As", "Na", "Na", "Na", "Na", "Na", "Na", "As", "As", "As", "Ga", "Ga", "Ga", "Al", "Al", "Al", "As", "As", "As", "Ga", "As", "Ga", "As", "Ga", "As", "Al", "Al", "Al", "As", "As", "As", "Ga", "As", "Ga", "As", "Ga", "As", "Al", "Al", "Al", "As", "As", "As", "Ga", "As", "Ga", "As", "Ga", "As", "Al", "Al", "Al", "As", "As", "As", "Ga", "As", "Ga", "As", "Ga", "As", "As", "As", "As", "Al", "Al", "Al", "Ga", "Ga", "Ga", "As", "As", "As", "Na", "Na", "Al", "Na", "As", "Na", "Na", "Na", "As", "As", "Na", "Na", "Na", "Na", "Na", "Na", "Na", "Na", "Na", "Na", "Na", "Na", "Na", "Na", "Na", "Na", "Na", "Na"], "cartesian_positions_angstrom": [[-4.028, 4.694, -14.165], [0.665, 4.292, -13.737], [-4.773, 9.961, -13.745], [0.284, 7.308, -12.898], [0.125, 1.426, -12.652], [-4.15, 7.191, -12.557], [-1.897, 4.355, -12.047], [-2.005, 9.809, -12.006], [1.942, 4.181, -11.137], [-2.063, 7.222, -10.267], [2.026, 7.244, -10.243], [-5.968, 7.092, -10.169], [-3.98, 5.356, -10.198], [-0.054, 6.133, -9.621], [0.018, 0.382, -9.549], [-1.956, 8.447, -8.085], [-6.028, 8.425, -8.074], [-2.041, 2.848, -8.039], [0.009, 4.257, -8.086], [-4.013, 9.856, -8.041], [-4.02, 4.256, -7.99], [-4.015, 5.667, -6.022], [-2.007, 7.089, -6.022], [4.015, 5.667, -6.022], [-6.022, 7.089, -6.022], [0.0, 5.667, -6.022], [-2.007, 1.422, -6.022], [-2.007, 8.5, -4.015], [2.007, 2.833, -4.015], [-2.007, 2.833, -4.015], [-4.015, 4.245, -4.015], [-4.015, 9.911, -4.015], [0.0, 4.245, -4.015], [-4.015, 5.667, -2.007], [-2.007, 7.089, -2.007], [4.015, 5.667, -2.007], [-6.022, 7.089, -2.007], [0.0, 5.667, -2.007], [-2.007, 1.422, -2.007], [-2.007, 8.5, 0.0], [-6.022, 8.5, 0.0], [-2.007, 2.833, 0.0], [-4.015, 4.245, 0.0], [-4.015, 9.911, 0.0], [0.0, 4.245, 0.0], [-4.015, 5.667, 2.007], [-2.007, 7.089, 2.007], [4.015, 5.667, 2.007], [-6.022, 7.089, 2.007], [0.0, 5.667, 2.007], [-2.007, 1.422, 2.007], [-2.007, 8.5, 4.015], [-6.022, 8.5, 4.015], [-2.007, 2.833, 4.015], [-4.015, 4.245, 4.015], [-4.015, 9.911, 4.015], [0.0, 4.245, 4.015], [-4.015, 5.667, 6.022], [-2.007, 7.089, 6.022], [4.015, 5.667, 6.022], [-6.022, 7.089, 6.022], [0.0, 5.667, 6.022], [-2.007, 1.422, 6.022], [-0.01, 4.225, 8.056], [-4.029, 4.232, 8.033], [-4.003, 9.933, 8.061], [-5.974, 8.492, 8.008], [-2.035, 8.484, 8.042], [-2.038, 2.798, 8.064], [-0.044, 6.104, 9.565], [-3.898, 11.366, 10.065], [-4.283, 5.436, 10.15], [-6.006, 7.212, 10.054], [2.046, 7.133, 10.178], [-2.075, 7.186, 10.213], [1.704, 4.184, 11.176], [-2.25, 3.806, 11.851], [-1.375, 9.533, 11.978], [-4.133, 7.549, 12.279], [-3.662, 10.333, 12.372], [0.784, 1.726, 12.696], [-1.216, 6.393, 12.829], [1.788, 6.698, 13.122], [0.181, 4.203, 13.839], [-0.321, 8.708, 14.019], [-2.175, 3.974, 15.526], [0.213, 6.332, 15.918], [-2.622, 7.976, 15.77], [0.571, 2.376, 16.126], [-5.36, 5.402, 15.274], [2.908, 4.328, 14.925], [-3.078, 5.547, 18.705], [-1.014, 8.25, 19.133], [-4.644, 8.942, 18.667], [0.152, 4.462, 19.194], [-6.501, 5.994, 19.067], [-1.658, 1.473, 18.704], [-3.478, 7.533, 22.388], [-5.48, 4.697, 22.533], [3.053, 5.353, 21.855], [-0.417, 5.73, 22.706], [0.991, 2.562, 22.177], [-2.559, 3.248, 21.624]]}, "structure_relaxed_in_r2scan": {"lattice_angstrom": [[4.015, 5.667, 0.0], [-8.029, 5.667, 0.0], [1.065, 0.218, 38.032]], "species": ["As", "As", "As", "Na", "Na", "Na", "Na", "Na", "Na", "As", "As", "As", "Ga", "Ga", "Ga", "Al", "Al", "Al", "As", "As", "As", "Ga", "As", "Ga", "As", "Ga", "As", "Al", "Al", "Al", "As", "As", "As", "Ga", "As", "Ga", "As", "Ga", "As", "Al", "Al", "Al", "As", "As", "As", "Ga", "As", "Ga", "As", "Ga", "As", "Al", "Al", "Al", "As", "As", "As", "Ga", "As", "Ga", "As", "Ga", "As", "As", "As", "As", "Al", "Al", "Al", "Ga", "Ga", "Ga", "As", "As", "As", "Na", "Na", "Al", "Na", "As", "Na", "Na", "Na", "As", "As", "Na", "Na", "Na", "Na", "Na", "Na", "Na", "Na", "Na", "Na", "Na", "Na", "Na", "Na", "Na", "Na", "Na", "Na"], "cartesian_positions_angstrom": [[-4.019, 4.694, -14.215], [0.679, 4.29, -13.727], [-4.774, 10.002, -13.709], [0.295, 7.32, -12.913], [0.132, 1.443, -12.659], [-4.16, 7.189, -12.602], [-1.917, 4.403, -12.097], [-1.977, 9.826, -12.034], [1.945, 4.172, -11.132], [-2.063, 7.244, -10.255], [2.018, 7.249, -10.223], [-5.971, 7.09, -10.149], [-3.976, 5.369, -10.207], [-0.061, 6.116, -9.652], [0.014, 0.357, -9.59], [-1.957, 8.456, -8.098], [-6.035, 8.417, -8.085], [-2.048, 2.853, -8.042], [0.004, 4.253, -8.06], [-4.021, 9.854, -8.02], [-4.022, 4.265, -7.971], [-4.015, 5.667, -6.022], [-2.007, 7.089, -6.022], [4.015, 5.667, -6.022], [-6.022, 7.089, -6.022], [0.0, 5.667, -6.022], [-2.007, 1.422, -6.022], [-2.007, 8.5, -4.015], [2.007, 2.833, -4.015], [-2.007, 2.833, -4.015], [-4.015, 4.245, -4.015], [-4.015, 9.911, -4.015], [0.0, 4.245, -4.015], [-4.015, 5.667, -2.007], [-2.007, 7.089, -2.007], [4.015, 5.667, -2.007], [-6.022, 7.089, -2.007], [0.0, 5.667, -2.007], [-2.007, 1.422, -2.007], [-2.007, 8.5, 0.0], [-6.022, 8.5, 0.0], [-2.007, 2.833, 0.0], [-4.015, 4.245, 0.0], [-4.015, 9.911, 0.0], [0.0, 4.245, 0.0], [-4.015, 5.667, 2.007], [-2.007, 7.089, 2.007], [4.015, 5.667, 2.007], [-6.022, 7.089, 2.007], [0.0, 5.667, 2.007], [-2.007, 1.422, 2.007], [-2.007, 8.5, 4.015], [-6.022, 8.5, 4.015], [-2.007, 2.833, 4.015], [-4.015, 4.245, 4.015], [-4.015, 9.911, 4.015], [0.0, 4.245, 4.015], [-4.015, 5.667, 6.022], [-2.007, 7.089, 6.022], [4.015, 5.667, 6.022], [-6.022, 7.089, 6.022], [0.0, 5.667, 6.022], [-2.007, 1.422, 6.022], [-0.008, 4.226, 8.032], [-4.03, 4.227, 8.005], [-4.001, 9.939, 8.043], [-5.977, 8.493, 8.02], [-2.03, 8.473, 8.063], [-2.037, 2.801, 8.066], [-0.06, 6.098, 9.587], [-3.917, 11.389, 10.054], [-4.263, 5.462, 10.135], [-6.011, 7.217, 10.054], [2.04, 7.152, 10.153], [-2.11, 7.18, 10.219], [1.668, 4.182, 11.205], [-2.215, 3.812, 11.887], [-1.38, 9.59, 11.998], [-4.14, 7.547, 12.363], [-3.687, 10.338, 12.307], [0.823, 1.706, 12.767], [-1.229, 6.421, 12.872], [1.796, 6.709, 13.167], [0.18, 4.211, 13.8], [-0.303, 8.753, 13.982], [-2.172, 4.01, 15.568], [0.239, 6.311, 15.981], [-2.562, 7.977, 15.838], [0.591, 2.405, 16.164], [-5.287, 5.447, 15.398], [2.939, 4.298, 14.93], [-3.1, 5.507, 18.704], [-1.021, 8.209, 19.148], [-4.638, 8.946, 18.624], [0.144, 4.487, 19.152], [-6.496, 6.002, 19.047], [-1.67, 1.475, 18.709], [-3.469, 7.492, 22.245], [-5.494, 4.709, 22.453], [3.044, 5.368, 21.808], [-0.435, 5.72, 22.6], [1.024, 2.578, 22.079], [-2.549, 3.218, 21.577]]}}, {"contact_face": "(110)", "contact_strains_percent": [-4.9, -5.1], "area_angstrom2": 45.5, "formula": "Al12As29Ga12Na21", "electron_barrier_eV": 0.64, "hole_barrier_eV": 1.1, "interface_energy_J_per_m2": -0.48, "rough_electron_barriers_at_the_semiconductors_upper_and_lower_faces_from_the_field_in_its_middle_eV": [0.96, 0.31], "k_mesh": [4, 4, 1], "largest_force_eV_per_angstrom": 0.105, "relaxation_settled": true, "thickest_mixed_layer_angstrom": 2.7, "contact_atoms": 21, "contact_atoms_over_3.6_angstrom_from_the_semiconductors": 4, "structure_from_the_learned_potential": {"lattice_angstrom": [[4.015, 5.667, 0.0], [-4.015, 5.667, 0.0], [-2.151, -0.427, 41.078]], "species": ["As", "Na", "Na", "As", "Na", "Na", "Na", "Al", "As", "As", "Al", "As", "As", "Ga", "Ga", "Al", "Al", "As", "As", "Ga", "As", "Ga", "As", "Al", "Al", "As", "As", "Ga", "As", "Ga", "As", "Al", "Al", "As", "As", "Ga", "As", "Ga", "As", "Al", "Al", "As", "As", "Ga", "As", "Ga", "As", "As", "As", "Al", "Al", "Ga", "Ga", "As", "As", "As", "Na", "As", "Na", "Na", "Na", "As", "Na", "Na", "Na", "Na", "Na", "Na", "Na", "Na", "Na", "Na", "Na", "Na"], "cartesian_positions_angstrom": [[2.207, 7.149, -16.028], [0.154, 3.639, -15.728], [-1.053, 10.211, -14.964], [-1.97, 7.568, -14.506], [-2.069, 4.749, -14.181], [0.531, 6.864, -13.602], [-0.396, 1.377, -13.295], [-1.961, 8.474, -12.213], [0.047, 4.304, -12.185], [-0.029, 10.012, -12.121], [-2.002, 3.307, -11.403], [-1.995, 7.124, -10.123], [2.002, 7.024, -10.022], [-0.056, 5.632, -10.054], [0.058, 11.332, -10.008], [-2.003, 8.485, -8.045], [2.008, 8.497, -7.993], [0.005, 4.234, -8.046], [0.001, 9.905, -8.033], [4.015, 5.667, -6.022], [-2.007, 7.089, -6.022], [0.0, 5.667, -6.022], [2.007, 7.089, -6.022], [2.007, 2.833, -4.015], [2.007, 8.5, -4.015], [0.0, 9.911, -4.015], [0.0, 4.245, -4.015], [4.015, 5.667, -2.007], [-2.007, 7.089, -2.007], [0.0, 5.667, -2.007], [2.007, 7.089, -2.007], [-2.007, 8.5, 0.0], [2.007, 8.5, 0.0], [0.0, 9.911, 0.0], [0.0, 4.245, 0.0], [4.015, 5.667, 2.007], [-2.007, 7.089, 2.007], [0.0, 5.667, 2.007], [2.007, 7.089, 2.007], [-2.007, 8.5, 4.015], [2.007, 8.5, 4.015], [0.0, 9.911, 4.015], [0.0, 4.245, 4.015], [4.015, 5.667, 6.022], [-2.007, 7.089, 6.022], [0.0, 5.667, 6.022], [2.007, 7.089, 6.022], [0.005, 9.858, 7.97], [0.018, 4.275, 8.095], [-2.031, 8.451, 8.034], [2.059, 8.475, 8.061], [3.461, 5.446, 9.947], [0.048, 5.744, 10.106], [-2.058, 7.081, 10.12], [1.922, 7.305, 10.211], [-1.388, 9.202, 11.54], [-2.442, 4.164, 12.12], [0.497, 4.487, 12.286], [0.03, 1.692, 12.24], [-0.652, 6.967, 13.194], [2.431, 5.459, 14.144], [-2.916, 5.927, 14.649], [0.514, 3.082, 15.091], [3.563, 6.37, 17.196], [-0.854, 6.11, 16.663], [0.966, 9.05, 16.025], [-1.537, 3.799, 19.357], [0.798, 6.584, 19.686], [-3.5, 6.45, 20.775], [-1.757, 9.132, 18.948], [-0.004, 8.592, 22.595], [-2.535, 7.045, 24.218], [2.568, 6.133, 23.917], [-0.257, 4.774, 22.62]]}, "structure_relaxed_in_r2scan": {"lattice_angstrom": [[4.015, 5.667, 0.0], [-4.015, 5.667, 0.0], [-2.167, -0.384, 41.028]], "species": ["As", "Na", "Na", "As", "Na", "Na", "Na", "Al", "As", "As", "Al", "As", "As", "Ga", "Ga", "Al", "Al", "As", "As", "Ga", "As", "Ga", "As", "Al", "Al", "As", "As", "Ga", "As", "Ga", "As", "Al", "Al", "As", "As", "Ga", "As", "Ga", "As", "Al", "Al", "As", "As", "Ga", "As", "Ga", "As", "As", "As", "Al", "Al", "Ga", "Ga", "As", "As", "As", "Na", "As", "Na", "Na", "Na", "As", "Na", "Na", "Na", "Na", "Na", "Na", "Na", "Na", "Na", "Na", "Na", "Na"], "cartesian_positions_angstrom": [[2.192, 7.115, -16.004], [0.15, 3.616, -15.809], [-1.034, 10.193, -14.992], [-1.995, 7.578, -14.462], [-2.049, 4.749, -14.181], [0.536, 6.887, -13.586], [-0.442, 1.383, -13.293], [-1.97, 8.492, -12.206], [0.05, 4.31, -12.163], [-0.03, 10.005, -12.11], [-1.998, 3.36, -11.33], [-1.998, 7.124, -10.112], [2.0, 7.026, -9.992], [-0.06, 5.63, -10.067], [0.056, 11.332, -10.029], [-2.003, 8.489, -8.056], [2.009, 8.502, -8.016], [0.005, 4.246, -8.036], [0.001, 9.916, -8.029], [4.015, 5.667, -6.022], [-2.007, 7.089, -6.022], [0.0, 5.667, -6.022], [2.007, 7.089, -6.022], [2.007, 2.833, -4.015], [2.007, 8.5, -4.015], [0.0, 9.911, -4.015], [0.0, 4.245, -4.015], [4.015, 5.667, -2.007], [-2.007, 7.089, -2.007], [0.0, 5.667, -2.007], [2.007, 7.089, -2.007], [-2.007, 8.5, 0.0], [2.007, 8.5, 0.0], [0.0, 9.911, 0.0], [0.0, 4.245, 0.0], [4.015, 5.667, 2.007], [-2.007, 7.089, 2.007], [0.0, 5.667, 2.007], [2.007, 7.089, 2.007], [-2.007, 8.5, 4.015], [2.007, 8.5, 4.015], [0.0, 9.911, 4.015], [0.0, 4.245, 4.015], [4.015, 5.667, 6.022], [-2.007, 7.089, 6.022], [0.0, 5.667, 6.022], [2.007, 7.089, 6.022], [-0.006, 9.867, 7.949], [0.018, 4.268, 8.075], [-2.026, 8.451, 8.057], [2.04, 8.482, 8.07], [3.556, 5.501, 9.949], [0.06, 5.734, 10.093], [-2.046, 7.051, 10.104], [1.917, 7.305, 10.192], [-1.354, 9.256, 11.513], [-2.43, 4.171, 12.15], [0.536, 4.499, 12.25], [0.046, 1.686, 12.244], [-0.626, 6.987, 13.196], [2.425, 5.459, 14.204], [-2.895, 5.965, 14.667], [0.47, 3.107, 15.122], [3.581, 6.396, 17.233], [-0.845, 6.129, 16.698], [0.955, 9.1, 16.081], [-1.507, 3.762, 19.39], [0.806, 6.546, 19.667], [-3.524, 6.426, 20.723], [-1.78, 9.102, 19.02], [-0.022, 8.574, 22.527], [-2.578, 7.034, 24.182], [2.527, 6.134, 23.787], [-0.305, 4.822, 22.57]]}}, {"contact_face": "(110)", "contact_strains_percent": [6.6, -3.2], "area_angstrom2": 91.0, "formula": "Al22As51Ga24Na36", "electron_barrier_eV": 0.74, "hole_barrier_eV": 1.0, "interface_energy_J_per_m2": -0.43, "rough_electron_barriers_at_the_semiconductors_upper_and_lower_faces_from_the_field_in_its_middle_eV": [0.86, 0.62], "depth_of_the_deepest_atom_whose_bonding_differs_from_the_bulks_angstrom": 4.0, "k_mesh": [4, 2, 1], "largest_force_eV_per_angstrom": 0.066, "relaxation_settled": true, "thickest_mixed_layer_angstrom": 3.2, "contact_atoms": 36, "contact_atoms_over_3.6_angstrom_from_the_semiconductors": 7, "structure_from_the_learned_potential": {"lattice_angstrom": [[4.015, 5.667, 0.0], [-12.044, 5.667, 0.0], [-1.995, 2.012, 37.362]], "species": ["As", "As", "As", "Na", "Na", "Na", "Na", "Na", "Na", "Al", "Na", "As", "As", "Ga", "As", "As", "Ga", "Ga", "Ga", "Al", "Al", "Al", "Al", "As", "As", "As", "As", "Ga", "As", "Ga", "As", "Ga", "As", "Ga", "As", "Al", "Al", "Al", "Al", "As", "As", "As", "As", "Ga", "As", "Ga", "As", "Ga", "As", "Ga", "As", "Al", "Al", "Al", "Al", "As", "As", "As", "As", "Ga", "As", "Ga", "As", "Ga", "As", "Ga", "As", "Al", "Al", "Al", "Al", "As", "As", "As", "As", "Ga", "As", "Ga", "As", "Ga", "As", "Ga", "As", "As", "As", "As", "As", "Al", "Al", "Al", "Al", "Ga", "Ga", "Ga", "Ga", "As", "As", "As", "As", "Na", "Na", "Al", "Na", "As", "Na", "Na", "Na", "Na", "Na", "As", "As", "As", "Na", "Na", "Na", "Na", "Na", "Na", "Na", "Na", "Na", "Na", "Na", "Na", "Na", "Na", "Na", "Na", "Na", "Na", "Na", "Na", "Na"], "cartesian_positions_angstrom": [[-2.124, 3.517, -13.9], [3.157, 4.545, -13.576], [-7.994, 4.731, -12.648], [0.618, 6.702, -12.762], [-8.125, 7.541, -12.56], [-0.092, 1.574, -12.448], [-6.438, 9.85, -11.246], [-3.985, 7.594, -12.304], [-5.3, 3.977, -11.959], [-2.051, 4.047, -11.505], [1.91, 4.179, -11.026], [-5.928, 7.05, -10.232], [-10.006, 7.114, -10.158], [-7.884, 5.578, -10.212], [-2.136, 1.545, -10.128], [-1.982, 7.388, -10.141], [-0.417, 5.561, -10.086], [-3.714, 5.595, -10.077], [-0.057, 0.499, -9.475], [-5.932, 8.362, -8.133], [-10.073, 8.458, -8.052], [-2.054, 2.851, -7.998], [-1.992, 8.545, -8.016], [-8.04, 4.252, -8.096], [-8.011, 9.853, -8.078], [-0.021, 4.256, -8.019], [-4.002, 4.301, -8.0], [-8.029, 5.667, -6.022], [-6.022, 7.089, -6.022], [-4.015, 5.667, -6.022], [-2.007, 7.089, -6.022], [4.015, 5.667, -6.022], [-10.037, 7.089, -6.022], [0.0, 5.667, -6.022], [-2.007, 1.422, -6.022], [-6.022, 8.5, -4.015], [-6.022, 2.833, -4.015], [2.007, 2.833, -4.015], [-2.007, 2.833, -4.015], [-8.029, 4.245, -4.015], [-4.015, 4.245, -4.015], [-8.029, 9.911, -4.015], [0.0, 4.245, -4.015], [-8.029, 5.667, -2.007], [-6.022, 7.089, -2.007], [-4.015, 5.667, -2.007], [-2.007, 7.089, -2.007], [4.015, 5.667, -2.007], [-10.037, 7.089, -2.007], [0.0, 5.667, -2.007], [-2.007, 1.422, -2.007], [-6.022, 8.5, 0.0], [-6.022, 2.833, 0.0], [-10.037, 8.5, 0.0], [-2.007, 2.833, 0.0], [-8.029, 4.245, 0.0], [-4.015, 4.245, 0.0], [-8.029, 9.911, 0.0], [0.0, 4.245, 0.0], [-8.029, 5.667, 2.007], [-6.022, 7.089, 2.007], [-4.015, 5.667, 2.007], [-2.007, 7.089, 2.007], [4.015, 5.667, 2.007], [-10.037, 7.089, 2.007], [0.0, 5.667, 2.007], [-2.007, 1.422, 2.007], [-6.022, 8.5, 4.015], [-6.022, 2.833, 4.015], [-10.037, 8.5, 4.015], [-2.007, 2.833, 4.015], [-8.029, 4.245, 4.015], [-4.015, 4.245, 4.015], [-8.029, 9.911, 4.015], [0.0, 4.245, 4.015], [-8.029, 5.667, 6.022], [-6.022, 7.089, 6.022], [-4.015, 5.667, 6.022], [-2.007, 7.089, 6.022], [4.015, 5.667, 6.022], [-10.037, 7.089, 6.022], [0.0, 5.667, 6.022], [-2.007, 1.422, 6.022], [-0.002, 4.143, 7.988], [-8.01, 9.922, 7.999], [-4.003, 4.241, 8.095], [-8.069, 4.31, 8.113], [-2.068, 8.545, 8.001], [-6.037, 8.497, 8.049], [-9.968, 8.452, 8.052], [-1.997, 2.698, 8.093], [-4.075, 6.221, 9.51], [0.061, 5.973, 9.49], [-7.719, 11.1, 10.116], [-8.192, 5.752, 10.155], [-1.924, 7.198, 10.107], [-10.104, 7.305, 10.192], [-6.145, 7.266, 10.274], [-1.916, 1.299, 10.216], [-2.079, 4.176, 10.93], [-5.623, 4.202, 11.236], [-6.68, 9.559, 11.925], [1.969, 4.21, 11.745], [-8.288, 4.479, 12.338], [-3.55, 7.306, 12.482], [0.004, 7.227, 12.614], [-0.445, 1.668, 12.662], [-9.441, 6.957, 13.046], [-6.448, 6.551, 13.426], [-3.541, 4.497, 13.464], [-0.893, 4.506, 13.515], [-7.956, 9.245, 14.024], [-8.099, 7.629, 16.472], [1.284, 4.154, 15.387], [-2.119, 6.21, 15.573], [-5.092, 9.472, 15.089], [-7.618, 11.342, 16.182], [-2.211, 2.786, 15.593], [-5.44, 4.242, 15.734], [-7.498, 9.427, 19.759], [1.631, 6.22, 18.525], [-1.411, 8.152, 18.83], [-8.295, 4.953, 18.673], [1.056, 2.166, 18.964], [-1.886, 4.492, 18.879], [-4.873, 6.928, 18.134], [-8.171, 12.398, 22.828], [-3.105, 2.986, 21.859], [-5.804, 5.031, 21.221], [-8.756, 6.799, 22.15], [1.322, 4.617, 21.609], [-1.447, 6.14, 22.493], [-4.406, 8.065, 21.841]]}, "structure_relaxed_in_r2scan": {"lattice_angstrom": [[4.015, 5.667, 0.0], [-12.044, 5.667, 0.0], [-2.014, 2.034, 37.33]], "species": ["As", "As", "As", "Na", "Na", "Na", "Na", "Na", "Na", "Al", "Na", "As", "As", "Ga", "As", "As", "Ga", "Ga", "Ga", "Al", "Al", "Al", "Al", "As", "As", "As", "As", "Ga", "As", "Ga", "As", "Ga", "As", "Ga", "As", "Al", "Al", "Al", "Al", "As", "As", "As", "As", "Ga", "As", "Ga", "As", "Ga", "As", "Ga", "As", "Al", "Al", "Al", "Al", "As", "As", "As", "As", "Ga", "As", "Ga", "As", "Ga", "As", "Ga", "As", "Al", "Al", "Al", "Al", "As", "As", "As", "As", "Ga", "As", "Ga", "As", "Ga", "As", "Ga", "As", "As", "As", "As", "As", "Al", "Al", "Al", "Al", "Ga", "Ga", "Ga", "Ga", "As", "As", "As", "As", "Na", "Na", "Al", "Na", "As", "Na", "Na", "Na", "Na", "Na", "As", "As", "As", "Na", "Na", "Na", "Na", "Na", "Na", "Na", "Na", "Na", "Na", "Na", "Na", "Na", "Na", "Na", "Na", "Na", "Na", "Na", "Na", "Na"], "cartesian_positions_angstrom": [[-2.103, 3.518, -13.871], [3.174, 4.547, -13.521], [-7.979, 4.724, -12.614], [0.736, 6.624, -12.84], [-8.15, 7.527, -12.6], [-0.048, 1.589, -12.472], [-6.469, 9.844, -11.307], [-4.02, 7.582, -12.357], [-5.273, 3.946, -11.999], [-2.046, 4.037, -11.506], [1.913, 4.166, -11.016], [-5.937, 7.046, -10.226], [-10.001, 7.101, -10.145], [-7.889, 5.551, -10.228], [-2.145, 1.579, -10.133], [-2.01, 7.394, -10.142], [-0.415, 5.596, -10.08], [-3.735, 5.607, -10.056], [-0.064, 0.481, -9.509], [-5.931, 8.364, -8.134], [-10.078, 8.454, -8.047], [-2.052, 2.858, -7.991], [-2.006, 8.54, -8.021], [-8.042, 4.261, -8.084], [-8.016, 9.841, -8.077], [-0.016, 4.258, -8.014], [-4.015, 4.293, -7.986], [-8.029, 5.667, -6.022], [-6.022, 7.089, -6.022], [-4.015, 5.667, -6.022], [-2.007, 7.089, -6.022], [4.015, 5.667, -6.022], [-10.037, 7.089, -6.022], [0.0, 5.667, -6.022], [-2.007, 1.422, -6.022], [-6.022, 8.5, -4.015], [-6.022, 2.833, -4.015], [2.007, 2.833, -4.015], [-2.007, 2.833, -4.015], [-8.029, 4.245, -4.015], [-4.015, 4.245, -4.015], [-8.029, 9.911, -4.015], [0.0, 4.245, -4.015], [-8.029, 5.667, -2.007], [-6.022, 7.089, -2.007], [-4.015, 5.667, -2.007], [-2.007, 7.089, -2.007], [4.015, 5.667, -2.007], [-10.037, 7.089, -2.007], [0.0, 5.667, -2.007], [-2.007, 1.422, -2.007], [-6.022, 8.5, 0.0], [-6.022, 2.833, 0.0], [-10.037, 8.5, 0.0], [-2.007, 2.833, 0.0], [-8.029, 4.245, 0.0], [-4.015, 4.245, 0.0], [-8.029, 9.911, 0.0], [0.0, 4.245, 0.0], [-8.029, 5.667, 2.007], [-6.022, 7.089, 2.007], [-4.015, 5.667, 2.007], [-2.007, 7.089, 2.007], [4.015, 5.667, 2.007], [-10.037, 7.089, 2.007], [0.0, 5.667, 2.007], [-2.007, 1.422, 2.007], [-6.022, 8.5, 4.015], [-6.022, 2.833, 4.015], [-10.037, 8.5, 4.015], [-2.007, 2.833, 4.015], [-8.029, 4.245, 4.015], [-4.015, 4.245, 4.015], [-8.029, 9.911, 4.015], [0.0, 4.245, 4.015], [-8.029, 5.667, 6.022], [-6.022, 7.089, 6.022], [-4.015, 5.667, 6.022], [-2.007, 7.089, 6.022], [4.015, 5.667, 6.022], [-10.037, 7.089, 6.022], [0.0, 5.667, 6.022], [-2.007, 1.422, 6.022], [0.001, 4.162, 7.988], [-7.948, 9.879, 7.961], [-3.996, 4.21, 8.094], [-8.026, 4.405, 8.16], [-2.058, 8.536, 8.037], [-5.909, 8.442, 8.144], [-9.961, 8.487, 8.053], [-2.025, 2.732, 8.062], [-4.035, 6.662, 8.884], [0.069, 6.01, 9.52], [-7.785, 11.142, 10.056], [-8.195, 5.91, 10.198], [-1.851, 7.229, 10.17], [-10.178, 7.339, 10.182], [-6.218, 7.4, 10.46], [-1.874, 1.323, 10.159], [-2.222, 4.294, 10.84], [-5.574, 4.395, 10.982], [-6.742, 9.539, 11.858], [1.935, 4.25, 11.712], [-8.346, 4.507, 12.304], [-3.689, 7.315, 12.265], [-0.046, 7.315, 12.566], [-0.469, 1.734, 12.585], [-9.445, 7.021, 13.019], [-6.506, 6.549, 13.416], [-3.513, 4.516, 13.502], [-0.904, 4.521, 13.464], [-8.009, 9.349, 14.014], [-8.122, 7.758, 16.49], [1.256, 4.167, 15.368], [-2.082, 6.242, 15.522], [-5.114, 9.512, 15.016], [-7.639, 11.344, 16.204], [-2.178, 2.823, 15.573], [-5.322, 4.252, 15.812], [-7.508, 9.498, 19.701], [1.592, 6.234, 18.485], [-1.436, 8.13, 18.823], [-8.27, 4.988, 18.635], [1.046, 2.185, 18.968], [-1.831, 4.493, 18.841], [-4.843, 6.971, 18.17], [-8.17, 12.433, 22.737], [-3.071, 2.938, 21.75], [-5.808, 5.008, 21.205], [-8.841, 6.792, 22.065], [1.348, 4.714, 21.513], [-1.46, 6.131, 22.345], [-4.4, 8.031, 21.729]]}}], "notes_on_the_results": {"notes": ["in cells 1, 2, 3 and 4 the two interfaces together are rich in the semiconductor's anions, as the search could choose among a face's endings and add atoms; a real contact with fewer to draw on could have another barrier", "in cells 3 and 4 part of the thin contact has sheared or left its crystal's sites, and the interface energy includes what that gained", "in all of its cells the two crystals have mixed, so the interface isn't abrupt: the barrier there is that of the mixed layer found, and not of the contact's own crystal and face, and the interface energy includes the heat of that reaction, as far as this thin cell and short search let it go", "the search could add or remove atoms at the chemical potentials given, as if from a reservoir, and the interface energy includes what that gained; had the two crystals been their only source, with pure elements left over or the alloy's proportions shifted, the same cells would give −0.24 J/m², or less if those elements reacted in turn", "in cell 1 the thin contact has sheared, changed its structure or lost its order, as most atoms in its middle have left its crystal's sites, and the interface energy includes what that gained"]}, "run_times": ["structure search with the learned potential PET-MAD, 4 runs (74 to 133 atoms): 439 to 567 s each on 16 vCPUs (AMD EPYC).", "r²SCAN relaxation in our DFT code, 4 runs (74 to 133 atoms): 43 to 151 s each on 16 vCPUs (AMD EPYC).", "r²SCAN single point in our DFT code (100 atoms): 275 s on 16 vCPUs (AMD EPYC).", "r²SCAN single point in our DFT code, 3 runs (74 to 133 atoms): 134 to 195 s each on 16 vCPUs (AMD EPYC)."]}